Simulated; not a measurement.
{"formula": "CaPd4Si3", "space_group": "P4/mmm", "property": "relaxed structure and formation energy", "method": {"name": "r²SCAN", "program": "dft", "known_error": "On alloys and other crystals with few anions or none in our tests, it missed measured formation enthalpies by 0.05 eV per atom and volumes by 1.5% on average. Its competing phases and elements may have used any of our builds. Put on one zero, their energies agreed within 0.13 meV per atom in nine of ten, but about one magnetic run in fifty ended in another state."}, "notes": ["A learned potential took the relaxation's first steps, and DFT finished it. No distortion of lower symmetry was looked for, except any that an order of spins or orbitals brings, so the crystal may be unstable against one.", "The hull is built from a list of measured and predicted phases of these elements, in the same method. Most of those were relaxed by a learned potential and then loosely by DFT, which in a few left the potential's cell as it was.", "In our tests the cohesive energies of 22 transition metals missed by 0.4 eV per atom on average, and a compound carries its elements' errors in proportion.", "The states at the Fermi level are averaged over about 0.1 eV.", "A label such as Si1 counts that element's sites, in the structure's order.", "The formation energy is relative to fcc Ca, fcc Pd (ferromagnetic in r²SCAN, unlike the real metal; the moments lower that metal by about 10 meV per Pd atom) and diamond Si.", "Our list of phases has no other structure of this formula, so none was compared."], "structure": {"cell": {"a": 4.104, "c": 7.84}, "sites": [["Ca", "1a", 0, 0, 0], ["Pd", "4i", 0, 0.5, 0.319], ["Si", "1b", 0, 0, 0.5], ["Si", "2h", 0.5, 0.5, 0.1523]], "relaxed_in": "r²SCAN", "before_relaxation": {"source": "a calculated one from the Alexandria database", "space_group": "P4/mmm", "cell": {"a": 4.145, "c": 7.852}, "sites": [["Ca", "1a", 0, 0, 0], ["Pd", "4i", 0, 0.5, 0.3178], ["Si", "1b", 0, 0, 0.5], ["Si", "2h", 0.5, 0.5, 0.1519]]}}, "values": {"formation_energy_eV_per_atom": -0.744, "energy_above_hull_meV_per_atom": 23, "cohesive_energy_eV_per_atom": 4.8, "band_gap_eV": 0.0, "states_at_fermi_level_per_eV_per_atom": 0.52, "unenhanced_sommerfeld_coefficient_mJ_per_K2_per_mol_of_atoms": 1.23, "density_g_per_cm3": 6.92, "volume_Å3_per_atom": 16.51, "magnetic_order": "none", "dimensions_of_bonding": 3, "is_polar": false, "nearest_neighbours_Å": {"Si–Si": 2.39, "Pd–Si": 2.43, "Ca–Si": 3.14}, "neighbours": {"Ca": "8 Si at 3.14 Å and 8 Pd at 3.24 Å", "Pd": "4 Si (2 at 2.43 and 2 at 2.49 Å), 5 Pd (1 at 2.84 and 4 at 2.90 Å) and 2 Ca at 3.24 Å", "Si1": "8 Pd at 2.49 Å [cube]", "Si2": "1 Si at 2.39 Å, 4 Pd at 2.43 Å and 4 Ca at 3.14 Å"}, "lowest_mixture_of_other_formulas": [{"formula": "CaPd6Si4", "space_group": "P-6m2", "share_of_atoms": 0.688, "formation_energy_eV_per_atom": -0.745, "structure_is_from": "Alexandria"}, {"formula": "CaPd2Si2", "space_group": "I4/mmm", "share_of_atoms": 0.312, "formation_energy_eV_per_atom": -0.815, "structure_is_from": "the Materials Project"}], "energy_above_that_mixture_meV_per_atom": 23}, "notes_on_the_results": {"notes": ["The relaxed crystal is itself among the listed phases, one from Alexandria.", "No lower state came from starting with parallel or opposed spins."]}, "run_times": {"relaxation_and_ground_state": ["The learned potential PET-MAD, first guess at the structure, which DFT may not use (8 atoms): 14 s on 4 vCPUs (AMD EPYC).", "r²SCAN single point, 13 runs: from 4 s (8 atoms, 294 k-points, light settings) to 25 s (16 atoms, 147 k-points, spin-polarised, light settings) on 4 vCPUs, summing to 2.2 min.", "r²SCAN relaxation, 2 runs (8 atoms): 14 s (648 k-points, 5 steps) and 17 s (294 k-points, 4 steps) on 4 vCPUs (Intel Xeon).", "r²SCAN single point with band energies (8 atoms, 384 k-points, bands at 160 k-points): 62 s on 4 vCPUs (AMD EPYC 7R43).", "Together these used 16 vCPU-minutes."]}}